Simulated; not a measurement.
{"formula": "SnS", "space_group": "R3m", "property": "electric field gradients and quadrupole couplings", "method": {"name": "r²SCAN+rVV10", "program": "dft", "known_error": "In our tests on 74 crystals, 83 quadrupole couplings of various elements lay typically 10% from the measured ones, and within 25% four times in five, though small ones can be far off."}, "notes": ["The gradients are for atoms at rest. Vzz is the tensor's principal value of largest size. A coupling is the size of eQVzz/h, for the isotope's tabulated quadrupole moment Q (Stone, IAEA, INDC(NDS)-0833, 2021).", "Spin–orbit coupling is left out, which can move the gradients at and beside Sn. In our tests it moved some heavy elements' by next to nothing, and Bi's in Bi₂Se₃ by over half.", "The remaining notes are on the crystal's structure and ground state.", "The ground state's two gaps alone don't show whether spin–orbit coupling has inverted the bands.", "With spin–orbit coupling a gap in r²SCAN+rVV10 is usually too narrow, unless the bands are inverted, so it needn't be nearer the real one than the gap without."], "caution": "The crystal's structure or ground state is in some doubt; see the notes after the results.", "structure": {"cell": {"a": 4.07, "c": 10.263}, "sites": [["Sn", "3a", 0, 0, 0], ["S", "3a", 0, 0, 0.4768]], "relaxed_in": "r²SCAN+rVV10", "starting_structure": "a calculated one from the Open Quantum Materials Database"}, "values": {"sites": {"Sn": {"Vzz_1e21_V_per_m2": -1.27, "asymmetry": 0.0}, "S": {"Vzz_1e21_V_per_m2": -0.54, "asymmetry": 0.0, "Vzz_axis": "along c", "isotope": "33S", "quadrupole_coupling_size_MHz": 0.908, "highest_NQR_line_MHz": 0.454}}}, "ground_state": {"method": "r²SCAN+rVV10", "program": "dft", "energy_above_hull_meV_per_atom": 88, "magnetic_order": "none"}, "notes_on_the_results": {"notes": ["By Löwdin's projections, S's p orbital along the axis of Vzz holds 1.54 electrons, and the two across it 1.52 each on average. These counts move charge from anions to cations, so they compare only between sites with like neighbours, and to about 0.03 electron. In our tests an imbalance of under 0.2 electron followed the gradient poorly.", "The remaining notes are on the crystal's structure and ground state.", "The crystal lies 88 meV per atom above another structure of this formula, a measured one (COD 8104281) in space group Pnma.", "In r²SCAN+rVV10, a gap as narrow as this crystal's is often half the real one, or less."]}, "run_times": {"this_property": ["r²SCAN+rVV10 single point with electric field gradients (2 atoms, 9×9×9 k-mesh): 3 s on 4 vCPUs (AMD EPYC).", "r²SCAN+rVV10 single point (2 atoms, 9×9×9 k-mesh): 3 s on 4 vCPUs (AMD EPYC).", "Together these used 24 vCPU-seconds."]}}